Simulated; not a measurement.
{"formula": "SrPd2Bi3", "space_group": "C2/m", "property": "orbital make-up of the electronic states", "method": {"name": "r²SCAN+rVV10, with Löwdin's projections of the states", "program": "our DFT code", "known_error": "In our tests on 61 crystals, our DFT code and VASP agreed within 0.05 eV on a centre and 1 point on a share nine times in ten, but another choice of orbitals often changes a share by 10 to 60% of itself, and typically moves a centre by 0.1 eV, or by 0.3 for an early metal's d and 0.7 for a metal's p."}, "notes": ["Our DFT code projects the states on free atoms' orbitals, made orthogonal by Löwdin's method, and our own script averages over energy, so counts and shares are approximate.", "A shell's centre is the mean energy of the middle 80% of its filled states, over all its element's atoms, and its marks are the means around their 10% and 90% points. Its count includes its share of the bonds, so a formally empty shell has one too.", "Energies are from the Fermi level, and states are counted down to −12 eV, or −17 for Bi 6s and Bi 6p. A shell may have gaps between its marks, so its centre is a mean and needn't be a level. Weight in a distant band can pull a mark far out, and the centre too.", "Densities of states are of both spins, and are converged to about 5%, except beside narrow peaks and in dips. Those at the Fermi level are averaged over about 0.1 eV, so beside a steep edge they take in its tail.", "The rest of the states lies in shells that aren't named, such as most elements' outer s, or in no orbital, as between the atoms. Most metals' empty p shells aren't projected on, so their neighbours' counts and shares take in part of that weight.", "The empty d shell of Sr is projected on for the shares, and not for the counts.", "The d shell of Sr is wide enough to take in part of the neighbours' states, so its weight at the Fermi level can be too high.", "These states are calculated without spin–orbit coupling, which would split Bi 6p."], "structure": {"cell": {"a": 17.099, "b": 4.367, "c": 9.051, "beta": 111.86}, "sites": [["Sr", "4i", 0.1208, 0, 0.1251], ["Pd", "4i", 0.191, 0, 0.6487], ["Pd", "4i", 0.4885, 0, 0.1472], ["Bi", "4i", 0.0326, 0, 0.682], ["Bi", "4i", 0.3184, 0, 0.1451], ["Bi", "4i", 0.3371, 0, 0.5589]], "relaxed_in": "r²SCAN+rVV10", "starting_structure": "a calculated one from the Alexandria database"}, "values": {"filled_shells": {"Pd 4d": {"electrons_per_atom": 9.4, "centre_eV": -3.01, "lower_mark_eV": -4.2, "upper_mark_eV": -1.7}, "Bi 6s": {"electrons_per_atom": 1.8, "centre_eV": -11.05, "lower_mark_eV": -12.5, "upper_mark_eV": -5.4}, "Bi 6p": {"electrons_per_atom": 3.3, "centre_eV": -3.02, "lower_mark_eV": -5.6, "upper_mark_eV": -0.6}}, "states_at_the_fermi_level_per_eV_per_atom": 0.42, "mean_states_per_eV_per_atom_in_ranges_from_the_fermi_level": {"−1.5 to 0 eV": 0.54, "−0.3 to 0 eV": 0.43, "0 to 0.3 eV": 0.41, "0 to 1.5 eV": 0.44}, "shares_at_the_fermi_level_percent": {"Bi 6p": 55, "Pd 4d": 16, "Sr 4d": 13, "Bi 6s": 5, "the rest": 11}, "states_at_the_fermi_level_per_eV_per_atom_of_its_element": {"Sr 4d": 0.34, "Pd 4d": 0.21, "Bi 6s": 0.04, "Bi 6p": 0.46}}, "ground_state": {"method": "r²SCAN+rVV10", "program": "our DFT code", "energy_above_hull_meV_per_atom": 128, "magnetic_order": "none"}, "notes_on_the_results": {"notes": ["Within 1.5 eV of the Fermi level the density of states, per eV and atom and averaged over about 0.1 eV, is highest (0.73) at the lower end of that range. Within 1.5 eV of the Fermi level it is lowest (0.34) at +1.35 eV."]}, "run_times": {"this_property": ["Our DFT code, r²SCAN+rVV10 single point with density of states, 2 runs (12 atoms, 405 k-points, 2,048-point k-mesh for the density of states): 85 s to 3.0 min each on 16 vCPUs.", "Of these, the runs added for the analysis of the shells (methods run: r²SCAN+rVV10) used 23 vCPU-minutes.", "Of these, the runs added for the analysis of the Fermi level (methods run: r²SCAN+rVV10) used 49 vCPU-minutes.", "A calculation may also rest on runs that weren't added for it."]}}